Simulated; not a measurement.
{"formula": "Zr3NbAl8", "space_group": "R3m", "property": "relaxed structure and formation energy", "method": {"name": "r²SCAN", "program": "dft", "known_error": "On alloys and other crystals with few anions or none in our tests, it missed measured formation enthalpies by 0.05 eV per atom and volumes by 1.5% on average. Its competing phases and elements may have used any of our builds. Put on one zero, their energies agreed within 0.13 meV per atom in nine of ten, but about one magnetic run in fifty ended in another state."}, "notes": ["A learned potential took the relaxation's first steps, and DFT finished it. No distortion of lower symmetry was looked for, except any that an order of spins or orbitals brings, so the crystal may be unstable against one.", "The hull is built from a list of measured and predicted phases of these elements, in the same method. Most of those were relaxed by a learned potential and then loosely by DFT, which in a few left the potential's cell as it was.", "In our tests the cohesive energies of 22 transition metals missed by 0.4 eV per atom on average, and a compound carries its elements' errors in proportion.", "The states at the Fermi level are averaged over about 0.1 eV.", "A label such as Zr1 counts that element's sites, in the structure's order.", "The formation energy is relative to ω-Zr (lower in r²SCAN than its usual form), bcc Nb and fcc Al.", "Our list of phases has no other structure of this formula, so none was compared."], "structure": {"cell": {"a": 5.255, "c": 25.757}, "sites": [["Zr", "3a", 0, 0, 0], ["Zr", "3a", 0, 0, 0.1261], ["Zr", "3a", 0, 0, 0.503], ["Nb", "3a", 0, 0, 0.6255], ["Al", "3a", 0, 0, 0.3135], ["Al", "3a", 0, 0, 0.8138], ["Al", "9b", 0.1664, 0.8336, 0.8975], ["Al", "9b", 0.1668, 0.8332, 0.3964]], "relaxed_in": "r²SCAN", "before_relaxation": {"source": "a calculated one from the Alexandria database", "space_group": "R3m", "cell": {"a": 5.275, "c": 25.819}, "sites": [["Zr", "3a", 0, 0, 0], ["Zr", "3a", 0, 0, 0.1268], ["Zr", "3a", 0, 0, 0.5029], ["Nb", "3a", 0, 0, 0.6264], ["Al", "3a", 0, 0, 0.3137], ["Al", "3a", 0, 0, 0.8141], ["Al", "9b", 0.1665, 0.8335, 0.8977], ["Al", "9b", 0.1668, 0.8332, 0.3967]]}}, "values": {"formation_energy_eV_per_atom": -0.537, "energy_above_hull_meV_per_atom": 32, "cohesive_energy_eV_per_atom": 4.89, "band_gap_eV": 0.0, "states_at_fermi_level_per_eV_per_atom": 0.41, "unenhanced_sommerfeld_coefficient_mJ_per_K2_per_mol_of_atoms": 0.96, "density_g_per_cm3": 4.71, "volume_Å3_per_atom": 17.11, "magnetic_order": "none", "dimensions_of_bonding": 3, "is_polar": true, "nearest_neighbours_Å": {"Al–Al": 2.62, "Zr–Al": 3.04, "Nb–Al": 3.07}, "neighbours": {"Zr1": "12 Al (3 at 3.04, 3 at 3.08 and 6 at 3.09 Å), 3 Nb at 3.21 Å and 1 Zr at 3.25 Å", "Zr2": "12 Al (3 at 3.08, 6 at 3.09 and 3 at 3.10 Å) and 4 Zr (3 at 3.23 and 1 at 3.25 Å)", "Zr3": "12 Al (6 at 3.06, 3 at 3.09 and 3 at 3.14 Å), 1 Nb at 3.16 Å and 3 Zr at 3.23 Å", "Nb": "12 Al (6 at 3.07 and 6 at 3.08 Å) and 4 Zr (1 at 3.16 and 3 at 3.21 Å)", "Al1": "6 Al at 2.62 Å, 3 Zr at 3.08 Å and 3 Nb at 3.08 Å [icosahedron]", "Al2": "6 Al (3 at 2.63 and 3 at 2.64 Å) and 6 Zr (3 at 3.08 and 3 at 3.09 Å) [icosahedron]", "Al3": "6 Al (3 at 2.62 and 3 at 2.63 Å), 4 Zr (1 at 3.04, 2 at 3.06 and 1 at 3.10 Å) and 2 Nb at 3.07 Å [icosahedron]", "Al4": "6 Al (1 at 2.62, 4 at 2.63 and 1 at 2.64 Å), 1 Nb at 3.08 Å and 5 Zr (4 at 3.09 and 1 at 3.14 Å) [icosahedron]"}, "lowest_mixture_of_other_formulas": [{"formula": "ZrAl2", "space_group": "P6_3/mmc", "share_of_atoms": 0.75, "formation_energy_eV_per_atom": -0.607, "structure_is_from": "the Materials Project"}, {"formula": "NbAl3", "space_group": "I4/mmm", "share_of_atoms": 0.2, "formation_energy_eV_per_atom": -0.481, "structure_is_from": "the Materials Project"}, {"formula": "Nb2Al", "space_group": "P4_2/mnm", "share_of_atoms": 0.05, "formation_energy_eV_per_atom": -0.349, "structure_is_from": "the Materials Project"}], "energy_above_that_mixture_meV_per_atom": 32}, "notes_on_the_results": {"notes": ["No lower state came from starting with parallel or opposed spins."]}, "run_times": {"relaxation_and_ground_state": ["The learned potential PET-MAD, first guess at the structure, which DFT may not use (12 atoms): 11 s on 4 vCPUs (AMD EPYC).", "r²SCAN single point, 7 runs (12 atoms): from 8 s (196 k-points, light settings) to 23 s (196 k-points, spin-polarised, light settings) on 4 vCPUs (AMD EPYC), summing to 98 s.", "r²SCAN single point, 3 runs (24 atoms, spin-polarised, light settings): from 14 s (98 k-points) to 20 s (100 k-points) on 16 vCPUs (AMD EPYC), summing to 54 s.", "r²SCAN relaxation (12 atoms, 196 k-points, 6 steps): 11 s on 16 vCPUs (Intel Xeon).", "r²SCAN single point with band energies (12 atoms, 256 k-points, bands at 150 k-points): 11 s on 16 vCPUs (AMD EPYC).", "Together these used 28 vCPU-minutes."]}}